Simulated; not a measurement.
{"formula": "SrSnO3", "space_group": "I4/mcm", "property": "shifts of the vibrations at Γ with pressure", "method": {"name": "harmonic modes at Γ, from force constants by perturbation theory in r²SCAN, in cells with 2% less and more volume, with the shape and atoms relaxed", "program": "The DFT code, with our own scripts for the modes and their slopes", "known_error": "In our tests on 14 insulators without moments, half of 62 measured slopes, all under 10 cm⁻¹ per GPa, were met within 0.4, and nine in ten within 1.1."}, "notes": ["A Grüneisen parameter is −d ln ν/d ln V, and a slope is that times the frequency over the bulk modulus, both at zero pressure and 0 K.", "A line whose frequency is imaginary or zero is given no shift.", "In our tests, two codes' Grüneisen parameters differed by up to 0.15 for lines above 170 cm⁻¹, and mostly by up to 0.4 for those from 90 to 150, and none under 90 was compared. For a line near 90 cm⁻¹ that pressure softens fast, they were −5.9 and −4.4.", "Polar modes are taken at their transverse frequencies.", "A negative frequency is an imaginary one.", "The values leave out spin–orbit coupling.", "The remaining notes are on the crystal's structure and ground state.", "A real form can lie above another if it is made at high pressure or temperature. DFT can also misrank two forms, as r²SCAN puts rutile above anatase, and hcp Co above bcc.", "The gap in r²SCAN is typically 20 to 30% too narrow, by our tests."], "caution": "Some of these results are doubtful; see the notes after them.", "structure": {"cell": {"a": 5.675, "c": 8.225}, "sites": [["Sr", "4b", 0, 0.5, 0.25], ["Sn", "4c", 0, 0, 0], ["O", "4a", 0, 0, 0.25], ["O", "8h", 0.1979, 0.6979, 0]], "relaxed_in": "r²SCAN", "starting_structure": "a calculated one from the Materials Project"}, "values": {"highest_mode_slope_cm-1_per_GPa": null, "highest_mode_gruneisen_parameter": null, "least_gruneisen_parameter_of_modes_from_50_cm-1": null, "modes": [{"frequency_cm-1": -73, "symmetry": "Eg", "allowed_in": "Raman", "gruneisen_parameter": null, "slope_cm-1_per_GPa": null, "kinetic_energy_and_motion": "O 90%"}, {"frequency_cm-1": 126, "symmetry": "Eu", "allowed_in": "infrared", "gruneisen_parameter": null, "slope_cm-1_per_GPa": null, "kinetic_energy_and_motion": "Sr 62%, O 21%, Sn 17%"}, {"frequency_cm-1": 139, "symmetry": "Eg", "allowed_in": "Raman", "gruneisen_parameter": null, "slope_cm-1_per_GPa": null, "kinetic_energy_and_motion": "Sr 89%"}, {"frequency_cm-1": 148, "symmetry": "B2g", "allowed_in": "Raman", "gruneisen_parameter": null, "slope_cm-1_per_GPa": null, "kinetic_energy_and_motion": "Sr 100%"}, {"frequency_cm-1": 162, "symmetry": "A2u", "allowed_in": "infrared", "gruneisen_parameter": null, "slope_cm-1_per_GPa": null, "kinetic_energy_and_motion": "Sr 65%, Sn 26%"}, {"frequency_cm-1": 227, "symmetry": "Eu", "allowed_in": "infrared", "gruneisen_parameter": null, "slope_cm-1_per_GPa": null, "kinetic_energy_and_motion": "O 83%"}, {"frequency_cm-1": 239, "symmetry": "A1g", "allowed_in": "Raman", "gruneisen_parameter": null, "slope_cm-1_per_GPa": null, "kinetic_energy_and_motion": "O 100%"}, {"frequency_cm-1": 250, "symmetry": "Eu", "allowed_in": "infrared", "gruneisen_parameter": null, "slope_cm-1_per_GPa": null, "kinetic_energy_and_motion": "Sn 63%, O 37%"}, {"frequency_cm-1": 272, "symmetry": "A2u", "allowed_in": "infrared", "gruneisen_parameter": null, "slope_cm-1_per_GPa": null, "kinetic_energy_and_motion": "O 78%, Sn 22%"}, {"frequency_cm-1": 276, "symmetry": "B1u", "allowed_in": "neither Raman nor infrared", "gruneisen_parameter": null, "slope_cm-1_per_GPa": null, "kinetic_energy_and_motion": "O 100%"}, {"frequency_cm-1": 278, "symmetry": "A1u", "allowed_in": "neither Raman nor infrared", "gruneisen_parameter": null, "slope_cm-1_per_GPa": null, "kinetic_energy_and_motion": "Sn 100%"}, {"frequency_cm-1": 308, "symmetry": "Eu", "allowed_in": "infrared", "gruneisen_parameter": null, "slope_cm-1_per_GPa": null, "kinetic_energy_and_motion": "Sn 54%, O 46%"}, {"frequency_cm-1": 369, "symmetry": "Eg", "allowed_in": "Raman", "gruneisen_parameter": null, "slope_cm-1_per_GPa": null, "kinetic_energy_and_motion": "O 99%"}, {"frequency_cm-1": 404, "symmetry": "B2g", "allowed_in": "Raman", "gruneisen_parameter": null, "slope_cm-1_per_GPa": null, "kinetic_energy_and_motion": "O 100%"}, {"frequency_cm-1": 517, "symmetry": "A2g", "allowed_in": "neither Raman nor infrared", "gruneisen_parameter": null, "slope_cm-1_per_GPa": null, "kinetic_energy_and_motion": "O 100%; stretches Sn–O"}, {"frequency_cm-1": 521, "symmetry": "B1g", "allowed_in": "Raman", "gruneisen_parameter": null, "slope_cm-1_per_GPa": null, "kinetic_energy_and_motion": "O 100%; stretches Sn–O"}, {"frequency_cm-1": 653, "symmetry": "A2u", "allowed_in": "infrared", "gruneisen_parameter": null, "slope_cm-1_per_GPa": null, "kinetic_energy_and_motion": "O 95%; stretches Sn–O"}, {"frequency_cm-1": 653, "symmetry": "Eu", "allowed_in": "infrared", "gruneisen_parameter": null, "slope_cm-1_per_GPa": null, "kinetic_energy_and_motion": "O 95%; stretches Sn–O"}, {"frequency_cm-1": 772, "symmetry": "A2g", "allowed_in": "neither Raman nor infrared", "gruneisen_parameter": null, "slope_cm-1_per_GPa": null, "kinetic_energy_and_motion": "O 100%; stretches Sn–O"}], "bulk_modulus_GPa": 161, "percent_change_of_axes_for_1_percent_of_volume": {"a": 0.36, "c": 0.27}}, "ground_state": {"method": "r²SCAN", "program": "dft", "energy_above_hull_meV_per_atom": 7, "magnetic_order": "none"}, "notes_on_the_results": {"notes": ["An imaginary frequency means that in r²SCAN the crystal would distort along that vibration. Moving the atoms along the vibration at 73i cm⁻¹ would lower the space group to C2/c or C2/m, or further, depending on how its components are combined.", "No shift counts as a value, since the structure is unstable as calculated.", "Its harmonic spectrum, by frozen waves, has a mode of 73i cm⁻¹ at Γ, so the crystal may distort at 0 K, and all of this is for the undistorted structure.", "The remaining notes are on the crystal's structure and ground state.", "The crystal lies 7 meV per atom above another structure of this formula, a measured one (COD 9014162) in space group Pnma."]}, "run_times": {"this_property": ["r²SCAN relaxation in a fixed cell, 3 runs (10 atoms, 7×7×7 k-mesh): from 11 s (1 step) to 19 s (3 steps) on 4 vCPUs (Intel Xeon), summing to 42 s.", "r²SCAN relaxation in a fixed cell, 2 runs (10 atoms, 7×7×7 k-mesh): 7 s (3 steps) and 7 s (1 step) on 16 vCPUs (AMD EPYC).", "r²SCAN DFPT Γ-point phonons with their ground state, 3 runs (10 atoms, 5×5×5 k-mesh): 14 to 19 s each on 16 vCPUs (AMD EPYC), summing to 48 s.", "Together these used 19 vCPU-minutes."]}}